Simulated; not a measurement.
{"formula": "TaNi4Pd", "space_group": "F-43m", "property": "phonon-limited electrical resistivity", "method": {"name": "An attempt at harmonic phonons and their coupling to the electrons by linear response in r²SCAN, without spin–orbit coupling, and then at the Boltzmann equation, whose result our own script scales to the converged plasma energy", "program": "dft", "known_error": "In our tests it gave 0.35 to 1.6 times the measured resistivities of 37 compounds, and typically 0.85 times."}, "notes": ["Ni and Pd are ordered here on sites with like surroundings, over which a real sample may mix them at random. The resistivity is the ordered model's. Scattering by disorder is left out, and can far outweigh the phonons', so the disordered alloy's may be many times higher.", "The DFT code relaxed the crystal again in r²SCAN, where its volume is the same. Linear response gave its harmonic phonons and their coupling to the electrons, on a mesh that stands for a supercell 11 Å wide. The electrons' smearing of 0.4 eV, with which the phonons were calculated, can hide a weak charge-density wave. For the sums over the Fermi surface, the phonons and their coupling were interpolated onto a much denser mesh.", "Spin–orbit coupling is left out, which may matter with Ta."], "caution": "Some of these results are doubtful; see the notes after them.", "values": {"resistivity_300K_microohm_cm": null}, "structure": {"cell": {"a": 6.616}, "sites": [["Ta", "4a", 0, 0, 0], ["Ni", "16e", 0.6247, 0.6247, 0.6247], ["Pd", "4c", 0.25, 0.25, 0.25]], "relaxed_in": "r²SCAN", "starting_structure": "a calculated one from the Alexandria database"}, "ground_state": {"method": "r²SCAN", "program": "dft", "energy_above_hull_meV_per_atom": 0, "magnetic_order": "ferromagnetic", "kind_of_order_is_decided_in_this_method": false}, "notes_on_the_results": {"notes": ["No value is given. The ground state has moments, which a run in PBEsol didn't keep, and this calculation is of the crystal without them.", "The run's numbers follow all the same. They may be far off.", "By the Boltzmann equation, phonons give a perfect crystal 15.3 μΩ cm at 300 K.", "Carriers, in r²SCAN: a plasma energy of 3.44 eV, 0.63 states per eV per atom at the Fermi level, and a root mean square speed of 0.29 × 10⁶ m/s.", "Scattering: λ = 0.15, and λ_tr = 0.16 with each collision counted by how much it turns the current. Half of λ_tr comes from phonons under 17.5 meV. The lifetime, by Drude's formula, is 27.1 fs.", "In μΩ cm, the resistivity is 1207 λ_tr over the square of the plasma energy in eV, times 0.94 for how fully 300 K excites the phonons, and times 0.97 for the rest: the current favours the states that scatter least, and the bands change within kT of the Fermi level. With only the temperature and the phonons' excitation changed, as in Ziman's formula, it rises by 0.371% per K at 300 K, and falls to 2.12 μΩ cm at 77 K, where that formula errs high. Half of the resistivity at 77 K comes from phonons under 16.0 meV.", "The mean free path, weighted by the current, is 8.43 nm. A square wire 8 nm wide along an edge of the cubic cell would have 30.8 μΩ cm, if its walls scatter every electron diffusely. Wires in other directions may differ: in our two tests on cubic metals, they gave up to 7% more in NiAl, and about twice as much in ReO₃.", "By Drude's formula, the resistivity is scaled from the plasma energy on the Fermi surface's mesh to the converged one. The mean free path isn't scaled, and its change with the mesh isn't given. With an eighth of the points on the mesh for the Fermi surface, the resistivity comes out 2% lower, and the wire's differs by 1%. The full mesh's density of states is within 3% of the converged one. The phonons' own mesh wasn't refined. At q = (0.5, 0.5, 0.5) in the reciprocal axes of the cell that is given, where a distortion would double the primitive cell, the phonons are merely interpolated, so an instability there could be missed.", "The remaining notes are on the crystal's structure and ground state.", "The magnetic order is undecided, since the lowest states are too close to rank with confidence. DFT often gives a metal weak moments that the real one lacks, so this one's may not be real."]}, "run_times": {"this_property": ["r²SCAN single point, 2 runs (6 atoms): 6 s (5×5×5 k-mesh) and 14 s (11×11×11 k-mesh) on 4 vCPUs (Intel Xeon).", "r²SCAN relaxation (6 atoms, 8×8×8 k-mesh, 4 steps): 5 s on 4 vCPUs (AMD EPYC).", "r²SCAN DFPT electron–phonon coupling with its ground state, Boltzmann resistivity and Eliashberg equations (6 atoms, 432 k-points, 16-point q-mesh, 8,192-point fine k- and q-mesh): 47 min on 16 vCPUs (Intel Xeon).", "Together these used 13 vCPU-hours."]}}